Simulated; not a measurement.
{"formula": "SrLaInO4", "space_group": "Pca2_1", "property": "point defect", "of": {"defect": "Mg on In's site"}, "method": {"name": "HSE06 supercell at one k-point, with the atoms held where r²SCAN left them after a search in PBEsol, and corrected for its size", "program": "VASP 6.6.1, with our DFT code for the band gap and the permittivities, and pydefect 0.10.1 for the correction", "known_error": "Only two deep acceptors' levels were checked, which were 0.06 and 0.13 eV deeper than measured; it binds localised holes less deeply than our study in r²SCAN, by up to 2 eV in the widest gaps."}, "notes": ["Charges from +3 to −1 were calculated, in a supercell of 112 atoms whose images lie 11.9 Å apart. There, at one mean-value k-point, away from Γ, VASP relaxed 17 defect structures with PBEsol, and then, with r²SCAN, the best at each charge that the defect held. A relaxation stops, often at its first step in the second functional, once it is predicted to gain under 4 meV more in the first or 8 meV in the second, and that gain is counted. One that runs out of steps may have up to 50 meV left. The size correction (after Kumagai and Oba) uses a static permittivity of 17.6 to 17.9 by axis.", "This Mg has no valence electron left to give once the defect's charge is −1, so at +1 the further holes are on the host's atoms. Only the nearest neighbours are listed, so longer bonds may be left out.", "The remaining notes are on the crystal's structure and ground state.", "The gap in r²SCAN is typically 20 to 30% too narrow, by our tests."], "caution": "Some of these results are doubtful; see the notes after them.", "structure": {"cell": {"a": 12.557, "b": 5.945, "c": 5.86}, "sites": [["Sr", "4a", 0.1477, 0.2067, 0], ["La", "4a", 0.146, 0.6932, 0.4808], ["In", "4a", 0.0005, 0.2461, 0.4895], ["O", "4a", 0.0281, 0.46, 0.7804], ["O", "4a", 0.0324, 0.9511, 0.69], ["O", "4a", 0.1696, 0.3008, 0.4138], ["O", "4a", 0.1744, 0.7756, 0.0823]], "relaxed_in": "r²SCAN", "starting_structure": "a calculated one from the Materials Project"}, "values": {"host_band_gap_eV": 4.31, "stable_charges": null, "transition_levels": [{"charges": "+1/0", "above_valence_band_eV": null, "below_conduction_band_eV": null}, {"charges": "0/-1", "above_valence_band_eV": null, "below_conduction_band_eV": null}]}, "ground_state": {"method": "r²SCAN", "program": "our DFT code", "energy_above_hull_meV_per_atom": 35, "magnetic_order": "none"}, "notes_on_the_results": {"notes": ["VASP then ran HSE06 on four of the defect's structures and on the perfect cell, with the atoms held. Those are the states that were stable in r²SCAN or might become so, and the hybrid hasn't tested any other charge. The valence-band top is the perfect cell's highest level, moved by r²SCAN's step from its k-point to the true top, and the gap of 4.3 eV is HSE06's by our DFT code.", "As the Fermi level rises through the gap, the defect's charge seems to go from +1 to 0, then −1. (+1/0) isn't settled: at a charge of 0, the study in r²SCAN, with self-interaction taken out, traps its hole, and the hybrid binds it less than that study does, and by under 0.6 eV if at all, on a structure from that study. The charge of +1 may not be stable at all, since the state at a charge of 0 may lie lower. (0/−1) isn't settled: at a charge of 0, the study in r²SCAN, with self-interaction taken out, traps its hole, and the hybrid binds it less than that study does, and by under 0.6 eV if at all, on a structure from that study. Whatever that state's energy, the charges +1 and −1 cross 0.50 eV above the valence-band top and 3.81 eV below the conduction-band bottom, so the acceptor level is at least that deep.", "Counting from the valence-band top, the study from r²SCAN's energies, in the same gap, has (0/−1) at 0.95 eV. That study's energy at a charge of 0 isn't plain r²SCAN's, whose self-interaction tends to spread a carrier. The trapped hole's energy is taken from its orbital, as calculated in the same structure without that carrier.", "At a charge of −1, it has 6 O at 2.08 to 2.33 Å, where In had 6 O at 2.15 to 2.27 Å. At a charge of +1, it has 6 O at 1.94 to 2.37 Å, where In had 6 O at 2.15 to 2.27 Å, and lies 0.3 Å off the site, and one O atom has moved 1.0 Å off its site, and two O have formed a bond of 1.53 Å.", "With self-interaction taken out, the study in r²SCAN traps a hole 0.95 eV from the valence-band top, at a charge of 0. Methods can differ by half an eV or more on such a carrier, even on one structure.", "These further numbers aren't settled. A state at a charge of 0 isn't counted, since a carrier is bound less than in r²SCAN with its self-interaction taken out. If it is counted, then by HSE06's own states, at +1, 0 and −1, (+1/0) lies 0.48 eV above the valence-band top, and (0/−1) lies 0.52 eV above the valence-band top.", "No starting structure put a second hole into the first one's distortion, so a state with two may lie lower than any here, which would deepen its level or add one.", "HSE06 often makes so wide a gap too narrow, by a few tenths of an eV or, in the widest, by over 2 eV, so levels may lie further from one edge or both than is given, and one just inside the true gap may be missed."]}, "run_times": {"this_property": ["Our DFT code, r²SCAN single point (28 atoms, 24 k-points): 27 s on 4 vCPUs (Intel Xeon 6975P-C).", "Our DFT code, HSE06 single point with band energies (28 atoms, 18 k-points, bands at 1 k-point): 2.5 min on 16 vCPUs (AMD EPYC).", "Our DFT code, r²SCAN single point with band energies (28 atoms, 75 k-points, bands at 4 k-points): 16 s on 4 vCPUs (AMD EPYC 9R05).", "Our DFT code, r²SCAN DFPT Γ-point phonons, permittivity and Born charges with their ground state (28 atoms, 24 k-points, further k-points of its own for the field's response): 7.1 min on 4 vCPUs (Intel Xeon 6975P-C).", "pydefect, finite-size charge corrections, 34 runs: 2 to 6 s each on 4 vCPUs, summing to 90 s.", "Its runs, timed or not, include those on the perfect crystal, and the semilocal search for the defect's structures."]}}